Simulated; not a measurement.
{"material": "amorphous MgO on Si", "family": "amorphous insulators on silicon, germanium and other cubic channels", "design": {"channel": "Si", "host": "Mg", "guest": null, "share": 0.3, "nitrogen": 0}, "what": "band alignment of amorphous MgO and Si(001), as the mean of 10 stacks", "method": "A stack is periodic, with two abrupt interfaces on Si(001), and has no native oxide, interlayer, hydrogen or fixed charge. The insulator has just enough extra anions to take the electrons of the faces' cut bonds. The insulator was melted and quenched between the faces by the learned potential PET-MAD, with every mass set to 25 u, under restraints that keep the channel whole, its back bonds free of anions, the anions apart and the film unpolarised. Then r²SCAN relaxed it for up to about eight steps at one k-point, with the channel's inner planes held, and lined up the two sides by the potentials at their atoms. The insulator's edges are medians over 6 cells of the glass alone, which PET-MAD quenched and r²SCAN relaxed. They are from PBE0 with 1/ε∞ of exact exchange, in one snapshot of PET-MAD's zero-point and 300 K vibrations. The channel's edges are HSE06's at r²SCAN's lattice, with the valence edge raised as spin–orbit coupling raises r²SCAN's. The code is our DFT code, but for the channel's lattice and spin–orbit shift and the glass's ε∞, which are VASP's. The optical permittivity is from r²SCAN in VASP.", "check_against_measurements": {"summary": "This method failed its check, against internal photoemission from one group on 12 channels and photoemission from seven groups on silicon. Between channels, a change in the insulator's conduction edge over the channel's valence edge was 0.68 eV off (root mean square), where 0.5 was allowed and predicting no change gives 0.70. A change of insulator was 0.69 eV off for electrons, against 0.64, and 0.87 for holes, against 0.92. Without silica, both were about twice as far off as predicting no change. Against internal photoemission, the conduction edges of insulators other than silica lay 0.5 eV too low on silicon, on average, and 0.5 eV too high on germanium. Barriers for holes were 0.7 eV too high on average, and Al₂O₃'s and HfO₂'s on silicon 0.9 to 2.3 eV too high. Nine of the alloy channels weren't compared, SiGe among them. The channel's gap, which the barrier for electrons subtracts, is unchecked, as are the density, the permittivity and the bonds.", "properties": {}}, "caveats": ["The potential feels no long-range field, and it sets where the ions near the interface end up, and so the interface's dipole. Melting eight pairs again in r²SCAN moved their mean barriers by up to 0.7 eV, and the standard errors leave that out.", "A stack has a gap if r²SCAN gives it over 0.3 eV at its one k-point. The others are averaged in, and the mean is unsound if they are the majority.", "By our own rule, a cell is partly crystallised if its cations' strongest Bragg peak is over half a perfect crystal's. Glassy ones have 0.15 to 0.4 of it, and some lie between.", "The hybrid's gaps of these glasses can miss those of real films by about 2 eV either way. Silica's is 9.9 eV against a measured 8.9 (Afanas'ev and Stesmans, 2000)."], "against_photoemission": "In this design's mean, the insulator's conduction edge over the channel's valence edge is 0.89 eV below one group's measured value, and the barrier for holes is 0.45 eV above what follows from that group's gap of the insulator.", "percent_of_stacks_with_a_gap": 100.0, "channel_gap_ev": 1.117, "values": {"electron_barrier_ev": 1.363, "hole_barrier_ev": 3.18, "insulator_gap_ev": 5.66, "density_g_cm3": 2.906, "optical_permittivity": 2.899}, "standard_errors_of_sampling": {"electron_barrier_ev": 0.097, "hole_barrier_ev": 0.088, "insulator_gap_ev": 0.04, "density_g_cm3": 0.02, "optical_permittivity": 0.012}, "standard_deviation_between_stacks_ev": 0.252, "with_the_glass_edges_from": {"r2scan": {"electron_barrier_ev": 0.765, "hole_barrier_ev": 1.493}, "hse06": {"electron_barrier_ev": 0.892, "hole_barrier_ev": 2.306}, "dielectric_dependent_pbe0_at_rest": {"electron_barrier_ev": 1.483, "hole_barrier_ev": 3.347}}, "partly_crystallised_but_counted_with_the_rest": {"stacks": "0 of 10", "cells_of_the_glass": "0 of 6"}, "definitions": "The barrier for holes is the channel's valence edge less the insulator's, and that for electrons is the insulator's conduction edge less the channel's. By our own rule, the glass's valence edge passes over one filled level for every 20 anions, which in oxides usually puts it 0.2 to 0.7 eV under the highest, and with nitrogen can put it further. Its conduction edge passes over up to as many empty levels that are spread over fewer than ten atoms.", "run_times": ["r²SCAN and HSE06 on the channel's crystal in our DFT code (8 atoms): 26 s on 16 vCPUs (Intel Xeon).", "melt, quench and vibrations of the glass with PET-MAD, 6 runs (132 atoms): 2,167 to 2,276 s each on 4 vCPUs (AMD EPYC).", "r²SCAN relaxation of the glass in our DFT code, 6 runs (132 atoms): 111 to 925 s each on 16 vCPUs (AMD EPYC, Intel Xeon).", "levels of the glass in our DFT code, once with HSE06 and twice with dielectric-dependent PBE0, 6 runs (132 atoms): 323 to 548 s each on 16 vCPUs (AMD EPYC).", "melt and quench of the insulator on the channel with PET-MAD, 10 runs (250 atoms): 1,084 to 1,593 s each on 16 vCPUs (AMD EPYC).", "r²SCAN relaxation of the stack in our DFT code, 10 runs (250 atoms): 84 to 141 s each on 16 vCPUs (AMD EPYC, Intel Xeon)."]}